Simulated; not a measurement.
{"formula": "MgWO4", "space_group": "P2/c", "property": "vacancy", "of": {"defect": "O vacancy", "site": ["O", "4g", 0.284, 0.3925, 0.0634], "charge": 0}, "method": {"name": "r²SCAN supercell, relaxed in a fixed cell", "program": "dft", "known_error": "In 25 pure metals the vacancy's energy was 0.3 eV from the measured one on average and up to 1.1 eV off, and O's in twelve oxides 0.8 eV and up to 1.9; no alloy or metallic compound was checked, and of magnetic compounds only two oxides, whose O vacancies were 0.3 and 0.9 eV too high."}, "notes": ["It is in a supercell of 96 atoms that repeats every 11.0 Å.", "In the compound the chemical potential of O is at most its element's, and wherever it is lower, the vacancy costs less by as much.", "Only the neutral defect was calculated, though in a crystal with a gap a charged one may cost less.", "An element's sites are numbered in the order in which the structure lists them.", "The values leave out spin–orbit coupling.", "The remaining notes are on the crystal's structure and ground state.", "In a wide-gap oxide of Ti, V, Nb, Ta, Mo or W, the gap in r²SCAN is typically 0 to 15% below the measured edge of absorption, by our tests."], "caution": "The crystal's structure or ground state is in some doubt; see the notes after the results.", "structure": {"cell": {"a": 4.685, "b": 5.687, "c": 4.923, "beta": 90.5}, "sites": [["Mg", "2e", 0, 0.1712, 0.25], ["W", "2f", 0.5, 0.6827, 0.25], ["O", "4g", 0.243, 0.1229, 0.5995], ["O", "4g", 0.284, 0.3925, 0.0634]], "relaxed_in": "r²SCAN", "starting_structure": "a measured one from the Crystallography Open Database"}, "values": {"formation_energy_with_its_atom_put_in_its_element_eV": 5.58, "the_same_with_no_atom_moved_eV": 5.81, "element_as": "O₂ molecules", "change_of_net_moment_muB": 0.0}, "ground_state": {"method": "r²SCAN", "program": "dft", "energy_above_hull_meV_per_atom": 0, "magnetic_order": "none"}, "notes_on_the_results": {"notes": ["Of the sites that DFT relaxed, the cheapest is O2.", "Relaxing moves the nearest atoms: 2 W by 0.01 Å inwards on average; 1 Mg by 0.14 Å outwards.", "The crystal's gap in r²SCAN is 3.80 eV, and the vacancy leaves 2.0 electrons in it, about 2.5 eV above the valence band.", "A learned potential (PET-OMat) gave DFT its first guesses, and found no other low minimum by pushing the atoms around this vacancy. Also relaxed: O1, 0.82 eV higher (its largest move is W's 0.35 Å and its highest filled level lies about 3.3 eV above the valence band).", "The remaining notes are on the crystal's structure and ground state.", "Only estimates put some other structures of this formula higher, so one may still be lower. They rest partly on a stored DFT result in the DFT code's r²SCAN, and partly on a structure that a learned potential relaxed, and DFT didn't."]}, "run_times": {"this_property": ["The learned potential PET-OMat, relaxations of a supercell with a vacancy (95 atoms, 2 defect positions): 90 s on 16 vCPUs (Intel Xeon).", "r²SCAN relaxation in a fixed cell, 4 runs (9 k-points): from 4.2 min (96 atoms, 4 steps) to 13 min (95 atoms, 12 steps) on 16 vCPUs (AMD EPYC), summing to 36 min.", "r²SCAN single point, 9 runs (95 atoms): from 37 s (9 k-points) to 5.2 min (9 k-points, spin-polarised) on 16 vCPUs, summing to 24 min.", "r²SCAN single point, 2 runs (12 atoms): 3 s (72 k-points) and 5 s (128 k-points) on 4 vCPUs (AMD EPYC).", "Together these used 17 vCPU-hours.", "Its runs, timed or not, include those on the perfect crystal, but not any shared ones behind its element's energy."]}}